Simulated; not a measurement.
{"formula": "Pd4Pt4Au", "space_group": "I4/mmm", "property": "magnetocrystalline anisotropy and orbital moments", "method": {"name": "r²SCAN with spin–orbit coupling, in the projected form, by second variation, summed by tetrahedra, without the spins' canting", "program": "dft", "known_error": "On 20 ferromagnetic metals in our tests, given their measured structures and orders, it had the measured easy direction for 16 and the anisotropy constant within a factor of two for 10, but another order can reverse its sign. r²SCAN has no unique form for spins that can tilt. On 60 random magnets with small cells, in the DFT code but with smearing, older PAW data and coarser k-meshes, the spin–orbit part in its multicollinear form, which we trust less, differed from the projected form's by a median of 21%, and had the other sign for 6."}, "notes": ["With so heavy an element, second variation can be a third off a self-consistent result.", "The anisotropy is for 0 K, and includes the dipolar energy. We haven't tested the orbital moments against measurements."], "caution": "The crystal's structure or ground state is in some doubt; see the notes after the results.", "values": {"anisotropy_constant_MJ_per_m3": -1.13, "anisotropy_energy_meV_per_magnetic_atom": -0.12, "easy_plane_at_right_angles_to": "c", "direction_is_clear_of_the_k_point_error": true, "field_that_turns_it_out_of_the_plane_T": 12, "spin_magnetisation_T": 0.24, "orbital_moments_μB": {"spins along c": {"Pd": 0.003, "Pt": 0.118, "Au": 0.016}, "spins along a": {"Pd": -0.001, "Pt": 0.141, "Au": 0.014}}}, "structure": {"cell": {"a": 8.351, "c": 3.966}, "sites": [["Pd", "8i", 0.3344, 0, 0], ["Pt", "8h", 0.3309, 0.3309, 0], ["Au", "2a", 0, 0, 0]], "relaxed_in": "r²SCAN", "starting_structure": "a calculated one from the Alexandria database"}, "ground_state": {"method": "r²SCAN", "program": "dft", "energy_above_hull_meV_per_atom": 57, "magnetic_order": "ferromagnetic", "kind_of_order_is_decided_in_this_method": false}, "notes_on_the_results": {"notes": ["Spin–orbit coupling is added to the collinear state by second variation. In r²SCAN the spin moments within atomic spheres are Pd 0.32, Pt 0.39, Au 0.08 μB. The magnetic atoms are taken to be those of Pd and Pt.", "The spins lie in the plane at right angles to c. Along c they cost 0.122 meV per magnetic atom more, so K = −1.13 MJ/m³, to within about 0.21 from the k-points and how they are summed.", "In meV per magnetic atom, the energy along a less that along c is made of −0.079 from spin–orbit coupling in second variation with smearing, −0.044 from removing the smearing and +0.000 from the dipolar fields between the atoms (without a sample's shape). Half the change in each element's spin–orbit energy is Pd −0.010, Pt −0.106, Au +0.024. That splits what two elements cause together equally between them, and would add up to the first part if second order were exact. The shares leave out what removing the smearing adds, so they are at best a rough guide to which element causes the anisotropy.", "Orbital moments are means over a site's atoms, projected on orthogonalised (Löwdin) atomic orbitals, in second variation, and positive where parallel to the atom's spin.", "As a magnet it has no easy axis, and so no magnetic hardness.", "The dipolar part is summed over the spin density of the run without spin–orbit coupling. It leaves out each atom's field on itself, taking an atom to be all the points that lie nearest to it.", "In its projected form, r²SCAN sees the spin density only along the direction that is being tested, so a tilt of the spins away from that direction has no exchange field. Symmetry lets the spins cant when they lie along some of these directions. The projected form leaves out the energy of that canting, which can exceed the whole anisotropy, and reverse its sign.", "The finest k-mesh has 9,720 points. The directions' energies are summed on it by tetrahedra, which have no smearing but converge more slowly with the k-mesh. The density, the spin and orbital moments and the elements' shares have a Gaussian smearing of 0.1 eV. The PAW data and the cutoff, of 627 eV, are the defaults of the DFT code.", "The remaining notes are on the crystal's structure and ground state.", "The magnetic order is undecided, since the lowest states are too close to rank with confidence. DFT often gives a metal weak moments that the real one lacks, so this one's may not be real.", "The moments vanish in a run with spin–orbit coupling, so the magnetic order that is given may exist only without it."]}, "run_times": {"this_property": ["r²SCAN single point (9 atoms, 360 k-points, spin-polarised): 29 s on 4 vCPUs (Intel Xeon).", "NumPy and SciPy, dipolar sum over the spin density: 5 s on 4 vCPUs (Intel Xeon).", "r²SCAN single point with force-theorem magnetic anisotropy, continued from the converged state, 2 runs (9 atoms, 360 k-points, spin-polarised): 5.0 min (2,880-point k-mesh for the non-self-consistent bands) and 11 min (9,720-point k-mesh for the non-self-consistent bands) on 4 vCPUs (Intel Xeon).", "Together these used 65 vCPU-minutes."]}}